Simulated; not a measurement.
{"formula": "CsRbTlBr3", "space_group": "P2_1/m", "property": "effective masses", "method": {"name": "r²SCAN+rVV10 without spin–orbit coupling or phonons, as the bare bands' conductivity masses, averaged over each edge's carriers at 300 K", "program": "The DFT code and BoltzTraP2 26.3.1"}, "notes": ["A carrier's mass is the harmonic mean over directions.", "The distance to the next band is the least at one k-point, among the states within 0.1 eV of the edge.", "Spin–orbit coupling on its heavy atoms can change the masses markedly.", "Values are capped at 50 mₑ. A heavier mass is only rough, and the interpolation's noise can make it far too light.", "Coordinates of k are in the reciprocal axes of the conventional cell.", "The remaining notes are on the crystal's structure and ground state.", "Without spin–orbit coupling, the gap in r²SCAN+rVV10 of a halide of Tl or Pb is typically about 10% too narrow.", "With spin–orbit coupling a gap in r²SCAN+rVV10 is usually too narrow, so it needn't be nearer the real one than the gap without."], "caution": "Some of these results are doubtful; see the notes after them.", "structure": {"cell": {"a": 8.508, "b": 4.683, "c": 12.646, "beta": 103.1}, "sites": [["Cs", "2e", 0.1547, 0.25, 0.194], ["Rb", "2e", 0.7351, 0.25, 0.4476], ["Tl", "2e", 0.3702, 0.25, 0.8619], ["Br", "2e", 0.0576, 0.25, 0.6673], ["Br", "2e", 0.5492, 0.25, 0.6586], ["Br", "2e", 0.7621, 0.25, 0.0095]], "relaxed_in": "r²SCAN+rVV10", "starting_structure": "a calculated one from the Alexandria database"}, "values": {"electron_mass_mₑ": 1.9, "electron_masses_by_direction_mₑ": {"along b": 0.66, "along a": 12, "normal to the ab plane": "over 50"}, "electron_density_of_states_mass_mₑ": 5.9, "effective_density_of_conduction_states_at_300_K_per_cm3": 3.6e+20, "conduction_bottom_at": "near k = (0.5, 0.47, 0)", "distance_to_the_next_conduction_band_eV": 0.0, "hole_mass_mₑ": 5.6, "hole_masses_by_direction_mₑ": {"at 9° from a": 3.1, "along b": 7.5, "at 9° from the normal to the ab plane": 11}, "hole_density_of_states_mass_mₑ": 7.6, "effective_density_of_valence_states_at_300_K_per_cm3": 5.2e+20, "valence_top_at": "zone-boundary point k = (0.5, 0, −0.5)", "distance_to_the_next_valence_band_eV": 0.02}, "ground_state": {"method": "r²SCAN+rVV10", "program": "dft", "energy_above_hull_meV_per_atom": 45, "magnetic_order": "none"}, "notes_on_the_results": {"notes": ["The conduction band comes within 0.02 eV of its bottom at a point near k = (0.46, 0.48, −0.56) too.", "Electrons, whose edge lies at a point near k = (0.5, 0.47, 0): 0.66 mₑ along b, 12.3 along a and 100 normal to the ab plane, with a harmonic mean of 1.88. Their band comes within 0.02 eV of that edge at a point near k = (0.46, 0.48, −0.56). Their density-of-states mass, with all bands and valleys, is 5.94 mₑ. At the edge's own wavevector, the next band lies 0.02 eV higher. Among the states within 0.1 eV of the edge, that vertical distance falls to zero."], "on_the_method": {"known_error": "We have no test on bands as narrow as its holes', whose masses depend strongly on the functional, and whose real carriers often hop as small polarons."}}, "run_times": {"this_property": ["r²SCAN+rVV10 single point with band energies, 5 runs (12 atoms, 24 k-points): from 10 s (bands at 39 k-points) to 24 s (bands at 320 k-points) on 16 vCPUs (Intel Xeon), summing to 97 s.", "r²SCAN+rVV10 single point with band energies (12 atoms, 24 k-points, bands at 2 k-points): 12 s on 4 vCPUs (Intel Xeon).", "BoltzTraP2, band interpolation and Boltzmann transport (12 atoms, 4 bands, 525 irreducible k-points): 3 s on 4 vCPUs (Intel Xeon).", "Together these used 27 vCPU-minutes."]}}